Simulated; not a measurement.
{"formula": "CaPtCuAl5", "space_group": "Imm2", "property": "plasma frequency and Fermi velocity", "method": {"name": "r²SCAN", "program": "The DFT code and BoltzTraP2 26.3.1", "known_error": "In our tests on 28 metals, its plasma frequencies missed the measured ones by 13% in the median and were mostly too high, most of all in the magnets Fe and FeSn, at 1.7 and 2.6 times the measured."}, "notes": ["BoltzTraP2 interpolated the bands from 268 irreducible k-points. The sums over the Fermi surface are at 300 K, without spin–orbit coupling. The plasma frequency is Drude's, unscreened. All electrons are taken to have one mean free path λ, which isn't calculated. Correlations that make electrons heavier are left out."], "values": {"plasma_frequency_eV": 5.11, "rms_fermi_velocity_1e5_m_per_s": 8.59, "resistivity_times_mean_free_path_1e-16_ohm_m2": 16.8, "lowest_plasma_frequency_eV": 4.69, "highest_plasma_frequency_eV": 5.57, "resistivity_times_mean_free_path_along_best_axis_1e-16_ohm_m2": 14.2, "resistivity_times_mean_free_path_along_worst_axis_1e-16_ohm_m2": 19.4}, "structure": {"cell": {"a": 3.984, "b": 7.336, "c": 9.687}, "sites": [["Ca", "2a", 0, 0, 0], ["Pt", "2b", 0, 0.5, 0.242], ["Cu", "2b", 0, 0.5, 0.7487], ["Al", "2b", 0, 0.5, 0.9919], ["Al", "4d", 0, 0.186, 0.3447], ["Al", "4d", 0, 0.1903, 0.6527]], "relaxed_in": "r²SCAN", "starting_structure": "a calculated one from the Open Quantum Materials Database"}, "ground_state": {"method": "r²SCAN", "program": "dft", "energy_above_hull_meV_per_atom": 40, "magnetic_order": "none"}, "notes_on_the_results": {"notes": ["The plasma frequency is 5.57 eV along a, 5.05 along b and 4.69 along c, with a root mean square of 5.11. On their own k-mesh, these sums have 0.24 states per eV and atom at the Fermi level.", "The resistivity times λ is 14.2 × 10⁻¹⁶ Ω m² along a, 17.7 along b and 19.4 along c, with a harmonic mean of 16.8."]}, "run_times": {"this_property": ["r²SCAN single point with band energies (8 atoms, 320 k-points, bands at 98 k-points): 21 s on 4 vCPUs (AMD EPYC).", "r²SCAN single point with band energies, 2 runs (8 atoms, 320 k-points): 12 s (bands at 268 k-points) and 18 s (bands at 320 k-points) on 16 vCPUs (AMD EPYC).", "BoltzTraP2, band interpolation and Boltzmann transport, 2 runs (8 atoms, 4 bands): 9 s (98 irreducible k-points) and 9 s (268 irreducible k-points) on 4 vCPUs (AMD EPYC).", "Together these used 11 vCPU-minutes."]}}